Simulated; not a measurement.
{"step": "Ni(tmeda)Cl* + AlH3Cl* → NiH(tmeda)Cl* + AlH2Cl*", "abbreviations": {"tmeda": "tetramethylethylenediamine, C6H16N2"}, "face": "Ni₂Al₃(10-11)", "about": "Part of a network of reactions for the thermal atomic layer deposition of Ni2Al3 on itself. The slab was cut from the crystal at rev-vdW-DF2's lattice (a = 4.023, c = 4.895 Å), and is 8.5 Å thick, with its lowest 56% of atoms held and Al outermost. In rev-vdW-DF2 it had the lowest surface energy of 27 endings of 9 low-index faces that aren't polar, each in its smallest cell, at chemical potentials midway between those of the film's equilibria with its two neighbouring solids. In rev-vdW-DF2's tests of this slab with Cl, CO and an adatom, a finer k-mesh than the energies' moved an energy of adsorption by up to 0.01 eV (0.9%), a wider cell (where the site was the same) by 0.01 eV (0.9%), and more held layers by 0.04 eV (2.9%), where the percentages are of those energies' mean size.", "method": "Plane-wave PAW DFT in our DFT code. rev-vdW-DF2 made the structures and vibrations, from starts that learned potentials proposed, and r²SCAN+rVV10, optB88-vdW and RPBE are single points on those structures. optB88-vdW is close kin to rev-vdW-DF2, so their agreement shows little, and RPBE has no dispersion, so it binds large fragments too weakly. A star marks what is adsorbed. Each fragment is alone in its cell on a clean face, where a film that grows is crowded and rough. Energies are electronic, with no zero-point energy unless they say so. The slab is Al96Ni48, with its lowest 80 atoms held, in a cell of 1.93 nm² by 27.5 Å, with a dipole correction. Its k-mesh is 2×2 shifted for structures and 3×3 for energies, which are extrapolated from a Gaussian smearing of 0.2 eV. Each energy had a search for lower electronic states. rev-vdW-DF2's also tested for a magnet, and the other methods have spin only where it found one. Wavenumbers are with the slab held still, so by the reduced mass the stretch of a bond to one of its atoms is too low, by up to about half where that atom is much the lighter. Reactants and products are each at their lowest found, and apart, from runs that aren't among those timed here. Atoms count as bonded within 1.22 times the sum of their covalent radii plus 0.1 Å, and hollows of different stacking aren't told apart.", "search": "The learned potential PET-MAD began 18 scans and 40 guesses with the bonds half made, and refined the lowest, which it also tried at 24 other places. Another learned potential climbed from 32 copies of the lowest tops. A second search began from a low pose of Ni(tmeda)Cl* that DFT had relaxed. DFT tried 3 of the lowest paths, and a lower one may exist. Moves between sites and conformers are taken to be faster than the step. One calculator jumped between all these structures, which is the likely cause of any warning on its trajectory's energy.", "known_errors": ["Against 15 barriers of small molecules on Ru, Rh, Ir and NiAl, derived from measurements (three are those of functionals that match molecular beams, one of them RPBE), the mean absolute error was 0.41 eV (46% of the mean size) in rev-vdW-DF2, 0.50 (55%) in r²SCAN+rVV10, 0.35 (39%) in optB88-vdW and 0.16 (18%) in RPBE. On average rev-vdW-DF2 put the 7 from the gas 0.56 eV (77%) too low, the 5 splittings on the surface 0.29 eV (31%) too low and the 3 recombinations 0.28 eV (22%) too high. In rev-vdW-DF2, 29 differences between them of over 0.2 eV (0.87 on average) were 58% off, and 86% had the right sign. So rev-vdW-DF2 missed our pass mark (0.2 eV and 25%, with differences under 50% off and 85% right in sign). RPBE met it. Trends between faces are barely tested. No measured case had a halogen, a precursor or a large ligand, or was on Mo or a silicide.", "In all 26 whole reactions that were checked against tabulated enthalpies (of metal halides, carbonyls and RuO₄), all four methods put the way from the gaseous precursor to the film too far uphill, by a mean 1.6 to 1.9 eV a molecule (47% to 57% of the mean size). Their spread doesn't show this error, and how it's shared among the steps is unknown.", "A random 162 steps were searched again on PET-MAD alone, about three times as hard and from another seed. In rev-vdW-DF2 its top was over 0.1 eV lower (about 14% of a typical barrier) in 24, and that much higher in 11. Only 10 of the lower ones were converged saddles that lead to the products, and those were at most 0.5 eV lower.", "As a test of the program alone, VASP made r²SCAN+rVV10 single points on the same structures for 1099 steps of smaller fragments without spin. Its barriers differed from our DFT code's by a mean 0.004 eV (0.6% of their mean size), and by at most 0.03."], "outcome": "On the lowest proposed path DFT couldn't converge this step's saddle, so the barrier is only an estimate, which may be too high or too low. The top is no stationary point: DFT relaxed it with its reacting coordinates held where PET-MAD's path was highest, and with springs on any other bond within the adsorbate that was about to part. ", "reaction_energy_eV": {"rev-vdW-DF2": -0.06, "r²SCAN+rVV10": 0.07, "optB88-vdW": -0.11, "RPBE": 0.09, "range": "0.20 eV, of values near zero (0.18 eV without RPBE)", "signs": "differ"}, "in_rev-vdW-DF2": {"apart": {"Ni(tmeda)Cl*": "Ni to 4 Al; N to 1 Al; Cl to 1 Al", "AlH3Cl*": "Al to 4 Al; H to 1 Al (×3)", "AlH2Cl*": "Al to 2 Al; Cl to 1 Al; H to 1 Al", "NiH(tmeda)Cl*": "Ni to 4 Al; N to 1 Al; Cl to 1 Al; H to 1 Al"}, "at_the_top": {"bonds_to_the_slab_Å": {"Ni1–Al(s)": [2.33, 2.42, 2.48, 2.48], "N6–Al(s)": [2.25], "Cl26–Al(s)": [2.28], "Al27–Al(s)": [2.57, 2.75, 3.09], "Cl28–Al(s)": [2.37], "H29–Al(s)": [1.71], "H31–Al(s)": [1.78]}, "own_bonds_Å": {"C2–N6": 1.49, "N6–C7": 1.49, "N6–C11": 1.52, "C11–C14": 1.53, "Ni1–N17": 2.16, "C14–N17": 1.49, "N17–C18": 1.48, "N17–C22": 1.48, "Ni1–Cl26": 2.51, "Al27–Cl28": 2.42, "Al27–H29": 1.85, "Al27–H30": 1.6, "Ni1–H31": 1.64}, "bader_charge_e": -3.87, "bader_charges_e": {"Ni1": -1.11, "C2": 0.28, "N6": -1.08, "C7": 0.28, "C11": 0.24, "C14": 0.3, "N17": -0.91, "C18": 0.29, "C22": 0.3, "Cl26": -0.78, "Al27": 1.09, "Cl28": -0.9}, "work_function_eV": {"clean": 3.88, "with_it": 3.43}, "largest_move_of_a_slab_atom_Å": 0.25}}, "notes": ["Whatever has over nine atoms other than H is in a wider cell than the rest. Each energy is taken against its own cell's clean slab.", "Another path has a saddle in rev-vdW-DF2, at +0.79 eV from this top."], "run_times": ["a search for a fragment's poses with the learned potential PET-MAD (170 atoms): 2,505 s on 16 vCPUs (Intel Xeon).", "a search for a step's saddles with the learned potential PET-MAD, 2 runs (175 atoms): 3,780 to 8,048 s each on 16 vCPUs (AMD EPYC, Intel Xeon).", "rev-vdW-DF2 search for a saddle and its ends in our DFT code, with the learned potential PET-MAD choosing the steps, 2 runs (175 atoms): 793 to 9,353 s each on 16 vCPUs (AMD EPYC, Intel Xeon).", "rev-vdW-DF2 relaxation of a slab in our DFT code (144 atoms): 128 s on 16 vCPUs (Intel Xeon).", "rev-vdW-DF2 single point on a slab in our DFT code, with a search for lower electronic states, 2 runs (144 atoms): 99 to 707 s each on 16 vCPUs (AMD EPYC, Intel Xeon).", "r²SCAN+rVV10 single point on a slab in our DFT code, with a search for lower electronic states, 2 runs (144 to 175 atoms): 333 to 380 s each on 16 vCPUs (AMD EPYC, Intel Xeon).", "optB88-vdW single point on a slab in our DFT code, with a search for lower electronic states, 2 runs (144 to 175 atoms): 102 to 136 s each on 16 vCPUs (AMD EPYC).", "RPBE single point on a slab in our DFT code, with a search for lower electronic states, 2 runs (144 to 175 atoms): 76 to 99 s each on 16 vCPUs (AMD EPYC).", "searches for saddles and their ends with a learned potential, and not DFT (175 atoms): 21 s on one shared H100.", "a run of our DFT code that needed more memory (175 atoms): 646 s on 16 vCPUs (Intel Xeon).", "rev-vdW-DF2 single point on a slab in our DFT code, with a search for lower electronic states (175 atoms): 315 s on 32 vCPUs (AMD EPYC).", "rev-vdW-DF2 force constants of an adsorbate by finite differences in our DFT code, 6 runs (175 atoms): 984 to 2,726 s each on 16 vCPUs (AMD EPYC, Intel Xeon)."]}